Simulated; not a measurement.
{"series": "Capture at the (-1/-2) level of Au on a group-IV site, in several hosts", "what_changes": "the host", "about": "These values are gathered from the members' own records, and the series may have further members that aren't given here. A pair of members is compared in the methods that have both. The methods disagree on it if two put it in opposite orders, each by more than any stated margin, and it's otherwise too close to tell if one is within that margin. Signs are counted likewise. A percentage is null where the mean size is within the margin. Agreement between methods doesn't show that they're right.", "quantities": [{"quantity": "the level above the valence band, in eV", "methods_and_checks": ["DFT, in supercells of 120 to 224 sites, with the screened hybrid HSE06, r²SCAN with 1/ε∞ of exact exchange (DD-r²SCAN), the middle-range hybrid HISS and plain r²SCAN. Each has its own band edges and its own curves, along the line between the two charges' minima. A small v is a vacancy. HSE06's levels passed their lab check, missing 55 measured ones, mostly in Si, Ge and GaN, by 0.13 eV on average (10% of the gap), while HISS's and r²SCAN's failed it. HSE06's differences within a host missed by 0.14 eV, nearly their own mean size, its only three in oxides were about 0.4 eV too shallow, and no gate oxide or silicon nitride was checked."], "members": [{"member": "Au_Ge in germanium", "note": "Its own record has further notes. It's outside the gap in r²SCAN.", "HSE06": 0.64, "DD-r²SCAN": 0.6, "HISS": 0.76, "r²SCAN": 0.5}, {"member": "Au_Si in SiGe, ordered as zinc blende (the real alloy is random)", "note": "Its own record has further notes. It's outside the gap in r²SCAN."}, {"member": "Au_Si in 3C-SiC", "note": "Its own record has further notes. It's outside the gap in r²SCAN.", "HSE06": 2.15, "DD-r²SCAN": 2.34, "HISS": 2.48, "r²SCAN": 1.83}, {"member": "Au_Si in 4H-SiC", "note": "It lies on the hexagonal site of Si.", "HSE06": 2.13, "DD-r²SCAN": 2.31, "HISS": 2.43, "r²SCAN": 1.82}, {"member": "Au_C in diamond", "HSE06": 4.6, "DD-r²SCAN": 4.8, "HISS": 5.06, "r²SCAN": 4.12}]}, {"quantity": "the mean of the two charges' relaxation energies, in eV", "methods_and_checks": ["DFT, in supercells of 120 to 224 sites, with the screened hybrid HSE06, r²SCAN with 1/ε∞ of exact exchange (DD-r²SCAN), the middle-range hybrid HISS and plain r²SCAN. Each has its own band edges and its own curves, along the line between the two charges' minima. A small v is a vacancy. These missed their lab check: 20 in HSE06, mostly in GaN, were too large by 0.17 eV on average (53% of their mean), as an offset and not a factor, though changes within a host were good to 28%."], "members": [{"member": "Au_Ge in germanium", "note": "Its own record has further notes."}, {"member": "Au_Si in SiGe, ordered as zinc blende (the real alloy is random)", "note": "Its own record has further notes.", "HISS": 0.11, "r²SCAN": 0.08}, {"member": "Au_Si in 3C-SiC", "note": "Its own record has further notes.", "HSE06": 0.25, "DD-r²SCAN": 0.26, "HISS": 0.28, "r²SCAN": 0.22}, {"member": "Au_Si in 4H-SiC", "note": "It lies on the hexagonal site of Si.", "HSE06": 0.26, "DD-r²SCAN": 0.27, "HISS": 0.29, "r²SCAN": 0.25}, {"member": "Au_C in diamond", "HSE06": 0.15, "DD-r²SCAN": 0.15, "HISS": 0.17, "r²SCAN": 0.14}]}, {"quantity": "the classical barrier to capturing an electron, in eV, where the level is in the gap and the curves give one under 2.5", "methods_and_checks": ["DFT, in supercells of 120 to 224 sites, with the screened hybrid HSE06, r²SCAN with 1/ε∞ of exact exchange (DD-r²SCAN), the middle-range hybrid HISS and plain r²SCAN. Each has its own band edges and its own curves, along the line between the two charges' minima. A small v is a vacancy. These missed their lab check: half of 16 in HSE06 were 0.12 to 2.3 eV where the measured activation energy is under 0.09, so a high one doesn't show that the real capture is slow."], "members": [{"member": "Au_Ge in germanium", "note": "Its own record has further notes.", "HSE06": 0.01, "DD-r²SCAN": 0.0}, {"member": "Au_Si in SiGe, ordered as zinc blende (the real alloy is random)", "note": "Its own record has further notes.", "HSE06": 0.0, "DD-r²SCAN": 0.01, "HISS": 0.03}, {"member": "Au_Si in 3C-SiC", "note": "Its own record has further notes.", "HSE06": 0.03, "DD-r²SCAN": 0.0, "HISS": 0.0}, {"member": "Au_Si in 4H-SiC", "note": "It lies on the hexagonal site of Si. HSE06's, DD-r²SCAN's, HISS's and r²SCAN's rest on an extended curve."}, {"member": "Au_C in diamond", "note": "HSE06's, DD-r²SCAN's, HISS's and r²SCAN's rest on an extended curve.", "r²SCAN": 0.02}]}]}